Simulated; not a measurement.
{"material": "amorphous Ti₀.₉Ta₀.₁O₁.₇₆N₀.₂ on GaN", "family": "amorphous insulators on GaN and silicon carbide", "design": {"channel": "GaN", "host": "Ti", "guest": "Ta", "share": 0.1, "nitrogen": 0.1}, "what": "band alignment of amorphous Ti₀.₉Ta₀.₁O₁.₇₆N₀.₂ on GaN(0001)", "method": "The line-up is the mean of 10 stacks in r²SCAN, and the insulator's edges are the median of 6 vibrating cells in dielectric-dependent PBE0. All were quenched with the learned potential PET-MAD. The channel's edges are HSE06's, with spin–orbit coupling. The code is our DFT code, but for the channel's lattice and spin–orbit shift and the permittivity, which are VASP's. The interfaces are abrupt, with no interlayer. A stack has a gap if r²SCAN gives it over 0.3 eV at its one k-point. The others are averaged in, and the barriers are unsound if they are the majority. VASP is version 6.6.1, in our patched build r9 for the channel, and our patched build r10 for the permittivity. Stacks and cells of the glass are tested by their structures, with limits of our own, and those that fail are left out of the means. A stack fails if no chain of bonds leads through its insulator, if it holds a molecule of N₂, or if it partly crystallised. A cell of the glass fails for either of the last two reasons, and also counts as partly crystallised if neighbouring cations' bond-order vectors q₆ overlap by over 0.5 on average. One with a bond between two anions is also run in r²SCAN on 2×2×2 k-points, and fails unless it has a gap of at least 0.5 eV there. Any that fail several tests are counted under only one. The method's own check against measurements was made without these tests. In 5 of the 6 cells of the glass that count, the conduction edge passes over a different number of empty levels in the snapshot than at rest, so its shift with the vibrations is partly a change of level. PET-MAD gives forces in two ways, as the gradient of its energy and by a quicker direct prediction, which needn't agree with it. The glass alone was quenched with the gradient. The stacks, and the glasses in the method's own check against measurements, were quenched with the direct forces. On average, the middles of the stacks' films are 86% as dense as the glass. The optical permittivity is from r²SCAN in VASP.", "check_against_measurements": {"summary": "Barriers for holes were compared with 18 photoemission values from three groups, mostly of simple oxides on GaN. A change of insulator within one group's values was 0.63 eV off, against 1.03 eV for predicting no change, but among the metal oxides alone it was hardly better than predicting no change. Barriers for electrons failed the same check (1.6 eV off, no better than no change), and oxynitrides, the interface's own dipole and the other properties are unchecked.", "properties": {"barrier for holes": {"bar": "missed, with an error in a change of 0.63 eV, where 0.5 was allowed and predicting no change gives 1.03", "least_change_taken_as_resolved": "0.65 eV"}}, "failed": {"barrier for electrons": "an error in a change of 1.63 eV, against a bar of 0.50 and 1.60 for predicting no change"}}, "known_limit": "Against 12 measured cases on GaN and SiC, ten of this method's conduction edges were within about 0.8 eV, as often high as low. MgO's was about 3 eV too low, and that of an oxide of Al and Ti 1.5 eV too high. So a change in the barrier for electrons between insulators was no better than predicting none.", "caveats": ["By our own rule, a cell is partly crystallised if its cations' strongest Bragg peak is over half a perfect crystal's. Glassy ones have 0.15 to 0.4 of it, and some lie between.", "The hybrid's gaps of these glasses can miss those of real films by about 2 eV either way. Silica's is 9.9 eV against a measured 8.9 (Afanas'ev and Stesmans, 2000), and MgO's barriers on GaN are 2.3 eV for holes and 0.1 for electrons, against a measured 1.2 and 2.8 (Supardan and colleagues, 2019)."], "against_photoemission": "This very pair wasn't compared. In the check's TiO₂ on GaN, the insulator's conduction edge over the channel's valence edge is 0.53 eV above one group's measured value, and the barrier for holes is 0.34 eV above one group's measured value. Nitrogen moves the valence edge, and this design may miss by another amount.", "percent_of_stacks_with_a_gap": 100.0, "channel_gap_ev": 3.154, "values": {"electron_barrier_ev": 0.435, "hole_barrier_ev": 0.411, "insulator_gap_ev": 4.0, "density_g_cm3": 4.019, "optical_permittivity": 5.151}, "standard_errors_of_sampling": {"electron_barrier_ev": 0.093, "hole_barrier_ev": 0.079, "insulator_gap_ev": 0.055, "density_g_cm3": 0.048, "optical_permittivity": 0.096}, "tests_of_the_structures": {"stacks": {"calculated": 10, "passed": 10}, "cells_of_the_glass": {"calculated": 6, "passed": 6}}, "definitions": "The barrier for holes is the channel's valence edge less the insulator's, and that for electrons is the insulator's conduction edge less the channel's. By our own rule, the glass's valence edge passes over one filled level for every 20 anions, which in oxides usually puts it 0.2 to 0.7 eV under the highest, and with nitrogen can put it further. Its conduction edge passes over up to as many empty levels that are spread over fewer than ten atoms.", "run_times": ["r²SCAN and HSE06 on the channel's crystal in our DFT code (4 atoms): 11 s on 16 vCPUs (Intel Xeon).", "melt and quench of the insulator on the channel with PET-MAD, 10 runs (286 atoms): 1,204 to 2,540 s each on 16 vCPUs (AMD EPYC, Intel Xeon).", "r²SCAN relaxation of the stack in our DFT code, 10 runs (376 atoms): 294 to 1,005 s each on 16 vCPUs (AMD EPYC, Intel Xeon).", "melt, quench and vibrations of the glass with PET-MAD, on its energy's gradient, 6 runs (106 atoms): 3,143 to 3,924 s each on 4 vCPUs (AMD EPYC).", "r²SCAN relaxation of the glass in our DFT code, 6 runs (106 atoms): 143 to 708 s each on 16 vCPUs (AMD EPYC, Intel Xeon).", "levels of the glass in our DFT code, once with HSE06 and twice with dielectric-dependent PBE0, 6 runs (106 atoms): 337 to 594 s each on 16 vCPUs (AMD EPYC)."]}